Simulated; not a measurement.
{"material": "YAg on AlN(0001)", "family": "contacts to nitride semiconductors", "design": {"semiconductor": "AlN", "face": "(0001)", "contact": "YAg"}, "name": "YAg on AlN(0001)", "semiconductor": "AlN", "semiconductor_face": "(0001)", "contact": "YAg", "contact_structure": "relaxed from COD 1509564", "contact_space_group": "Pm-3m", "spin": "none, so any magnetic order is left out", "terminating_element": null, "segregated_element": null, "method": "Periodic cells of alternating semiconductor and contact, each with two interfaces and its own orientation of the contact, which takes the strain. The learned potential PET-MAD chose each cell's endings and arrangement. Our DFT code then relaxed all but the semiconductor's middle in r²SCAN (PAW, 480 eV). A barrier joins r²SCAN's Fermi level to the bulk's HSE06 band edges through the electrostatic potential in that middle, with spin–orbit coupling in the valence edge. It is the named face's, and the interface energy is the mean of that face's and the opposite one's. The interface energy is against the bulk semiconductor and the strained contact, whose strain energy is the learned potential's, at the chemical potentials given, which are in the middle of any range that is left free, and against the pure element for any added atoms. That with no reservoir has each cell at the potentials that favour it least, of those that the two crystals allow. A relaxation has settled once its forces are under 0.12 eV/Å and the next step promises under 0.03 eV, or once they are under 0.35 eV/Å and two steps have gained under 0.03 eV.", "check_against_measurements": {"summary": "This method failed its comparison with measurements on such contacts. Against published electron barriers of 13 contacts on GaN and AlN, it was 1.16 eV off (root mean square), though studies of n-type and p-type layers differ by more than that among themselves. Within one study, the difference between two contacts was 1.00 eV off, which is worse than the 0.42 eV of predicting none. AlGaN₂, BN, most compounds and interface energies are unchecked. That comparison came before the search was made to favour stoichiometric faces, and a rerun of most of its cases was still worse than predicting none. The calculated gaps of GaN and AlN are 3.15 and 5.61 eV, against a measured 3.43 (Liu et al., MRS Proceedings) and 6.02 (Physical Review B 82, 075208, 2010). So these values are this method's, and aren't known to be a real contact's.", "properties": {}}, "notes": ["on this polar face the barrier is rough, as the potential's slope in the semiconductor's middle is followed in a straight line to the face", "every interface is clean and at 0 K; the search lets the outer 3 to 4 Å of each crystal mix, which for a reactive metal can take up most or all of the contact, as that may be only 11 Å thick", "the search is short and can miss the lowest arrangement, and the barriers have no image lowering or band bending", "the k-mesh is shifted to leave out the zone's centre, so states at a band's very edge aren't sampled; a negative barrier means that the Fermi level lies in the band, and its size is rough", "VASP supplied the band edges' small steps from the k-mesh to the true extrema, and the spin–orbit shift", "in choosing the cells, any more or less N than a stoichiometric face has was priced at whichever end of the semiconductor's range of chemical potentials favours it least", "the search could add or remove outer atoms, so the element that meets the contact needn't be the one that usually ends this face"], "caution": "Some of these results are doubtful; see the notes after them.", "electron_barrier_eV": 3.06, "hole_barrier_eV": 2.55, "hse06_band_gap_eV": 5.61, "interface_energy_J_per_m2": 1.17, "interface_energy_with_no_reservoir_J_per_m2": 1.27, "values_are": "means over the cells", "cells_without_a_result": 0, "barrier_standard_error_eV": 0.19, "barrier_standard_error_is": "from the 0.27 eV by which such a contact's cells usually scatter", "chemical_potentials_against_the_elements_eV": {"Al": -1.63, "N": -1.63, "Y": -0.34, "Ag": -0.34}, "cells": [{"contact_face": "(100)", "contact_strains_percent": [5.0, 1.0], "area_angstrom2": 41.8, "formula": "Ag12Al45N45Y15", "electron_barrier_eV": 3.19, "hole_barrier_eV": 2.42, "interface_energy_J_per_m2": 1.12, "rough_electron_barrier_at_the_opposite_face_eV": 1.87, "k_mesh": [6, 4, 1], "largest_force_eV_per_angstrom": 0.101, "relaxation_settled": true, "thickest_mixed_layer_angstrom": 1.9, "contact_atoms": 27, "contact_atoms_over_3.6_angstrom_from_the_semiconductors": 17, "structure_from_the_learned_potential": {"lattice_angstrom": [[0.0, 5.38, 0.0], [-7.765, -2.69, 0.0], [-0.595, 1.478, 38.725]], "species": ["Ag", "Ag", "Ag", "Y", "Y", "Y", "N", "N", "N", "N", "N", "Al", "Al", "Al", "Al", "Al", "N", "N", "N", "N", "N", "Al", "Al", "Al", "Al", "Al", "N", "N", "N", "N", "N", "Al", "Al", "Al", "Al", "Al", "N", "N", "N", "N", "N", "Al", "Al", "Al", "Al", "Al", "N", "N", "N", "N", "N", "Al", "Al", "Al", "Al", "Al", "N", "N", "N", "N", "N", "Al", "Al", "Al", "Al", "Al", "N", "N", "N", "N", "N", "Al", "Al", "Al", "Al", "Al", "N", "N", "N", "N", "N", "Al", "Al", "Al", "Al", "Al", "N", "N", "N", "N", "N", "Al", "Al", "Al", "Al", "Y", "Ag", "Al", "Ag", "Y", "Y", "Ag", "Y", "Y", "Y", "Ag", "Ag", "Ag", "Y", "Y", "Y", "Ag", "Ag", "Ag", "Y", "Y", "Y"], "cartesian_positions_angstrom": [[-2.095, 3.726, -14.089], [-7.183, -1.656, -14.088], [-4.639, 1.223, -14.061], [-4.638, -1.515, -12.284], [-7.363, 1.011, -12.154], [-1.925, 1.009, -12.146], [-0.032, 5.292, -10.416], [-1.524, 2.599, -10.414], [-3.119, 0.018, -10.364], [-6.199, 0.023, -10.36], [-4.66, 2.799, -10.248], [-1.589, 4.408, -9.714], [-7.728, -0.969, -9.712], [-3.145, 1.828, -9.648], [-6.175, 1.832, -9.645], [-4.66, -0.8, -9.561], [-1.561, 4.464, -7.826], [-7.756, -0.915, -7.825], [-3.106, 1.795, -7.784], [-6.212, 1.796, -7.782], [-4.659, -0.871, -7.725], [-1.543, 2.68, -7.179], [-0.011, 5.37, -7.178], [-3.088, 0.004, -7.148], [-4.659, 2.696, -7.149], [-6.23, 0.004, -7.148], [-6.22, 0.001, -5.276], [-3.097, 0.001, -5.277], [-4.659, 2.688, -5.277], [-0.005, -0.001, -5.296], [-1.549, 2.688, -5.297], [-0.004, 1.79, -4.666], [-4.659, -0.894, -4.668], [-6.216, 1.795, -4.666], [-1.55, 4.479, -4.666], [-3.102, 1.795, -4.666], [0.0, 1.793, -2.781], [-4.659, -0.897, -2.781], [-6.212, 1.793, -2.781], [-1.553, 4.483, -2.781], [-3.106, 1.793, -2.781], [-6.212, 0.0, -2.193], [-3.106, 0.0, -2.193], [-4.659, 2.69, -2.193], [0.0, 0.0, -2.193], [-1.553, 2.69, -2.193], [-6.212, 0.0, -0.294], [-3.106, 0.0, -0.294], [-4.659, 2.69, -0.294], [0.0, 0.0, -0.294], [-1.553, 2.69, -0.294], [0.0, 1.793, 0.294], [-4.659, -0.897, 0.294], [-6.212, 1.793, 0.294], [-1.553, 4.483, 0.294], [-3.106, 1.793, 0.294], [0.0, 1.793, 2.193], [-4.659, -0.897, 2.193], [-6.212, 1.793, 2.193], [-1.553, 4.483, 2.193], [-3.106, 1.793, 2.193], [-6.212, 0.0, 2.781], [-3.106, 0.0, 2.781], [-4.659, 2.69, 2.781], [0.0, 0.0, 2.781], [-1.553, 2.69, 2.781], [-6.208, -0.0, 4.691], [-3.106, 0.002, 4.683], [-4.659, 2.692, 4.685], [0.001, -0.002, 4.686], [-1.555, 2.688, 4.689], [0.0, 1.792, 5.265], [-4.653, -0.897, 5.268], [-6.209, 1.795, 5.267], [-1.556, 4.484, 5.263], [-3.111, 1.793, 5.264], [-1.562, 4.49, 7.168], [-7.764, -0.9, 7.173], [-6.203, 1.799, 7.179], [-3.118, 1.791, 7.176], [-4.644, -0.899, 7.185], [-1.557, 2.687, 7.738], [-6.209, -0.006, 7.739], [-0.005, 5.375, 7.744], [-3.101, 0.013, 7.757], [-4.655, 2.697, 7.758], [-1.667, 2.71, 9.605], [-6.103, 0.017, 9.619], [-0.013, 5.237, 9.637], [-3.08, 0.047, 9.725], [-4.682, 2.73, 9.739], [-6.204, 1.755, 10.193], [-1.581, 4.437, 10.224], [-4.61, -0.851, 10.272], [-3.138, 1.834, 10.32], [-0.012, 1.765, 10.768], [-5.605, 0.26, 12.655], [-2.167, 2.959, 12.68], [-0.06, 4.597, 12.696], [-2.752, 0.254, 13.338], [-5.082, 2.922, 13.346], [-0.096, 2.052, 14.102], [-5.257, -0.064, 15.904], [-2.641, 2.659, 15.855], [-0.027, 5.095, 15.864], [-5.238, 2.618, 17.558], [-2.616, -0.055, 17.527], [-0.074, 2.442, 17.622], [-5.223, -0.117, 19.38], [-2.654, 2.568, 19.392], [-0.055, 5.213, 19.396], [-5.234, 2.583, 21.203], [-2.63, -0.133, 21.21], [-0.075, 2.526, 21.212], [-5.233, -0.107, 22.882], [-2.651, 2.543, 22.953], [-0.049, 5.225, 22.95]]}, "structure_relaxed_in_r2scan": {"lattice_angstrom": [[0.0, 5.38, 0.0], [-7.765, -2.69, 0.0], [-0.603, 1.423, 38.745]], "species": ["Ag", "Ag", "Ag", "Y", "Y", "Y", "N", "N", "N", "N", "N", "Al", "Al", "Al", "Al", "Al", "N", "N", "N", "N", "N", "Al", "Al", "Al", "Al", "Al", "N", "N", "N", "N", "N", "Al", "Al", "Al", "Al", "Al", "N", "N", "N", "N", "N", "Al", "Al", "Al", "Al", "Al", "N", "N", "N", "N", "N", "Al", "Al", "Al", "Al", "Al", "N", "N", "N", "N", "N", "Al", "Al", "Al", "Al", "Al", "N", "N", "N", "N", "N", "Al", "Al", "Al", "Al", "Al", "N", "N", "N", "N", "N", "Al", "Al", "Al", "Al", "Al", "N", "N", "N", "N", "N", "Al", "Al", "Al", "Al", "Y", "Ag", "Al", "Ag", "Y", "Y", "Ag", "Y", "Y", "Y", "Ag", "Ag", "Ag", "Y", "Y", "Y", "Ag", "Ag", "Ag", "Y", "Y", "Y"], "cartesian_positions_angstrom": [[-2.081, 3.753, -14.06], [-7.198, -1.637, -14.064], [-4.636, 1.237, -14.032], [-4.641, -1.516, -12.292], [-7.339, 1.042, -12.19], [-1.948, 1.041, -12.182], [-0.029, 5.295, -10.354], [-1.526, 2.602, -10.347], [-3.118, 0.02, -10.316], [-6.198, 0.023, -10.319], [-4.658, 2.793, -10.212], [-1.586, 4.414, -9.719], [-7.731, -0.964, -9.718], [-3.143, 1.826, -9.649], [-6.176, 1.829, -9.65], [-4.659, -0.806, -9.569], [-1.562, 4.465, -7.797], [-7.756, -0.915, -7.797], [-3.106, 1.794, -7.759], [-6.213, 1.795, -7.761], [-4.659, -0.872, -7.709], [-1.542, 2.68, -7.189], [-0.011, 5.37, -7.188], [-3.09, 0.003, -7.16], [-4.659, 2.696, -7.164], [-6.228, 0.004, -7.16], [-6.219, 0.001, -5.268], [-3.099, 0.001, -5.268], [-4.659, 2.688, -5.27], [-0.004, -0.002, -5.286], [-1.549, 2.688, -5.286], [-0.003, 1.789, -4.676], [-4.659, -0.895, -4.679], [-6.215, 1.795, -4.676], [-1.55, 4.479, -4.676], [-3.103, 1.795, -4.676], [0.0, 1.793, -2.781], [-4.659, -0.897, -2.781], [-6.212, 1.793, -2.781], [-1.553, 4.483, -2.781], [-3.106, 1.793, -2.781], [-6.212, 0.0, -2.193], [-3.106, 0.0, -2.193], [-4.659, 2.69, -2.193], [0.0, 0.0, -2.193], [-1.553, 2.69, -2.193], [-6.212, 0.0, -0.294], [-3.106, 0.0, -0.294], [-4.659, 2.69, -0.294], [0.0, 0.0, -0.294], [-1.553, 2.69, -0.294], [0.0, 1.793, 0.294], [-4.659, -0.897, 0.294], [-6.212, 1.793, 0.294], [-1.553, 4.483, 0.294], [-3.106, 1.793, 0.294], [0.0, 1.793, 2.193], [-4.659, -0.897, 2.193], [-6.212, 1.793, 2.193], [-1.553, 4.483, 2.193], [-3.106, 1.793, 2.193], [-6.212, 0.0, 2.781], [-3.106, 0.0, 2.781], [-4.659, 2.69, 2.781], [0.0, 0.0, 2.781], [-1.553, 2.69, 2.781], [-6.21, 0.003, 4.68], [-3.106, 0.004, 4.673], [-4.658, 2.694, 4.673], [0.001, 0.003, 4.676], [-1.553, 2.692, 4.678], [0.001, 1.796, 5.276], [-4.654, -0.895, 5.272], [-6.208, 1.799, 5.273], [-1.554, 4.488, 5.27], [-3.11, 1.796, 5.272], [-1.558, 4.492, 7.162], [-7.764, -0.891, 7.172], [-6.202, 1.803, 7.168], [-3.117, 1.8, 7.169], [-4.646, -0.894, 7.17], [-1.557, 2.694, 7.761], [-6.204, 0.002, 7.762], [0.001, 5.378, 7.758], [-3.102, 0.016, 7.764], [-4.658, 2.704, 7.777], [-1.662, 2.724, 9.625], [-6.091, 0.03, 9.624], [0.002, 5.249, 9.629], [-3.081, 0.05, 9.694], [-4.672, 2.739, 9.722], [-6.19, 1.765, 10.246], [-1.576, 4.461, 10.236], [-4.601, -0.84, 10.313], [-3.136, 1.831, 10.312], [0.006, 1.769, 10.768], [-5.615, 0.255, 12.693], [-2.16, 2.94, 12.707], [-0.079, 4.587, 12.711], [-2.769, 0.236, 13.379], [-5.106, 2.921, 13.387], [-0.092, 2.023, 14.137], [-5.266, -0.103, 15.965], [-2.658, 2.603, 15.914], [-0.042, 5.07, 15.893], [-5.253, 2.589, 17.599], [-2.622, -0.09, 17.578], [-0.089, 2.391, 17.649], [-5.232, -0.146, 19.426], [-2.665, 2.534, 19.435], [-0.063, 5.172, 19.432], [-5.242, 2.567, 21.243], [-2.638, -0.156, 21.249], [-0.082, 2.479, 21.237], [-5.241, -0.129, 22.918], [-2.66, 2.521, 22.98], [-0.057, 5.196, 22.975]]}}, {"contact_face": "(111)", "contact_strains_percent": [5.0, 5.0], "area_angstrom2": 25.1, "formula": "Ag6Al27N27Y6", "electron_barrier_eV": 2.93, "hole_barrier_eV": 2.68, "interface_energy_J_per_m2": 1.21, "rough_electron_barrier_at_the_opposite_face_eV": 2.62, "k_mesh": [6, 6, 1], "largest_force_eV_per_angstrom": 0.02, "relaxation_settled": true, "thickest_mixed_layer_angstrom": 2.2, "contact_atoms": 12, "contact_atoms_over_3.6_angstrom_from_the_semiconductors": 5, "structure_from_the_learned_potential": {"lattice_angstrom": [[0.0, 5.38, 0.0], [-4.659, -2.69, 0.0], [0.12, -1.787, 34.645]], "species": ["Y", "Ag", "Y", "N", "N", "N", "Al", "Al", "Al", "N", "N", "N", "Al", "Al", "Al", "N", "N", "N", "Al", "Al", "Al", "N", "N", "N", "Al", "Al", "Al", "N", "N", "N", "Al", "Al", "Al", "N", "N", "N", "Al", "Al", "Al", "N", "N", "N", "Al", "Al", "Al", "N", "N", "N", "Al", "Al", "Al", "N", "N", "N", "Al", "Al", "Y", "Ag", "Ag", "Al", "Y", "Ag", "Y", "Ag", "Y", "Ag"], "cartesian_positions_angstrom": [[-0.003, 3.584, -14.251], [-3.104, 3.587, -13.348], [-1.555, 0.894, -11.836], [-3.043, 0.037, -10.306], [-1.552, 2.61, -10.308], [-0.069, 0.033, -10.306], [-4.587, -0.859, -9.656], [-1.556, 4.397, -9.656], [-3.179, 1.832, -9.656], [-4.646, -0.891, -7.774], [-3.119, 1.8, -7.774], [-1.554, 4.466, -7.774], [-3.099, 0.003, -7.167], [-0.008, 0.002, -7.167], [-1.553, 2.68, -7.166], [-3.104, 0.0, -5.279], [-0.003, -0.0, -5.279], [-1.553, 2.685, -5.279], [0.001, 1.792, -4.676], [-1.554, 4.48, -4.676], [-3.108, 1.793, -4.676], [0.0, 1.793, -2.781], [-1.553, 4.483, -2.781], [-3.106, 1.793, -2.781], [-3.106, 0.0, -2.193], [0.0, 0.0, -2.193], [-1.553, 2.69, -2.193], [-3.106, 0.0, -0.294], [0.0, 0.0, -0.294], [-1.553, 2.69, -0.294], [0.0, 1.793, 0.294], [-1.553, 4.483, 0.294], [-3.106, 1.793, 0.294], [0.0, 1.793, 2.193], [-1.553, 4.483, 2.193], [-3.106, 1.793, 2.193], [-3.106, 0.0, 2.781], [0.0, 0.0, 2.781], [-1.553, 2.69, 2.781], [-3.107, -0.0, 4.687], [-0.0, 0.001, 4.686], [-1.552, 2.689, 4.687], [-0.0, 1.793, 5.268], [-1.553, 4.483, 5.266], [-3.106, 1.794, 5.266], [-1.553, -0.895, 7.174], [-3.106, 1.795, 7.174], [0.0, 1.794, 7.184], [-3.11, -0.001, 7.748], [-1.548, 2.689, 7.748], [0.0, 0.007, 7.75], [-3.028, 0.049, 9.659], [-0.002, 5.29, 9.659], [-1.631, 2.738, 9.659], [-1.556, -0.894, 10.172], [-3.106, 1.797, 10.171], [0.001, 1.793, 10.853], [-2.3, 0.477, 12.824], [-2.332, 3.17, 12.827], [-0.02, 4.494, 13.047], [-4.626, -0.883, 14.526], [-3.111, 1.806, 15.415], [-1.45, 4.49, 16.44], [-4.534, -0.892, 17.47], [-2.987, 1.797, 18.41], [-1.437, 4.488, 19.635]]}, "structure_relaxed_in_r2scan": {"lattice_angstrom": [[0.0, 5.38, 0.0], [-4.659, -2.69, 0.0], [0.087, -1.759, 34.56]], "species": ["Y", "Ag", "Y", "N", "N", "N", "Al", "Al", "Al", "N", "N", "N", "Al", "Al", "Al", "N", "N", "N", "Al", "Al", "Al", "N", "N", "N", "Al", "Al", "Al", "N", "N", "N", "Al", "Al", "Al", "N", "N", "N", "Al", "Al", "Al", "N", "N", "N", "Al", "Al", "Al", "N", "N", "N", "Al", "Al", "Al", "N", "N", "N", "Al", "Al", "Y", "Ag", "Ag", "Al", "Y", "Ag", "Y", "Ag", "Y", "Ag"], "cartesian_positions_angstrom": [[-0.001, 3.586, -14.189], [-3.092, 3.593, -13.381], [-1.555, 0.897, -11.844], [-3.047, 0.038, -10.278], [-1.55, 2.621, -10.278], [-0.062, 0.033, -10.279], [-4.59, -0.858, -9.655], [-1.554, 4.404, -9.654], [-3.174, 1.835, -9.654], [-4.646, -0.89, -7.756], [-3.118, 1.802, -7.756], [-1.554, 4.469, -7.756], [-3.099, 0.005, -7.171], [-0.007, 0.004, -7.17], [-1.553, 2.682, -7.171], [-3.104, 0.001, -5.271], [-0.002, 0.002, -5.271], [-1.553, 2.688, -5.271], [0.0, 1.794, -4.68], [-1.553, 4.482, -4.68], [-3.107, 1.794, -4.68], [0.0, 1.793, -2.781], [-1.553, 4.483, -2.781], [-3.106, 1.793, -2.781], [-3.106, 0.0, -2.193], [0.0, 0.0, -2.193], [-1.553, 2.69, -2.193], [-3.106, 0.0, -0.294], [0.0, 0.0, -0.294], [-1.553, 2.69, -0.294], [0.0, 1.793, 0.294], [-1.553, 4.483, 0.294], [-3.106, 1.793, 0.294], [0.0, 1.793, 2.193], [-1.553, 4.483, 2.193], [-3.106, 1.793, 2.193], [-3.106, 0.0, 2.781], [0.0, 0.0, 2.781], [-1.553, 2.69, 2.781], [-3.107, -0.0, 4.68], [0.0, -0.001, 4.679], [-1.552, 2.689, 4.681], [0.001, 1.791, 5.272], [-1.553, 4.483, 5.269], [-3.106, 1.793, 5.27], [-1.552, -0.896, 7.166], [-3.108, 1.792, 7.169], [0.002, 1.79, 7.175], [-3.106, -0.003, 7.76], [-1.549, 2.688, 7.754], [-0.001, 0.001, 7.766], [-3.023, 0.049, 9.651], [-0.002, 5.28, 9.662], [-1.629, 2.738, 9.639], [-1.559, -0.901, 10.208], [-3.097, 1.798, 10.183], [0.002, 1.797, 10.837], [-2.289, 0.473, 12.873], [-2.333, 3.172, 12.792], [-0.012, 4.488, 13.016], [-4.634, -0.89, 14.505], [-3.125, 1.813, 15.37], [-1.461, 4.515, 16.364], [-4.484, -0.823, 17.448], [-2.983, 1.841, 18.347], [-1.494, 4.493, 19.598]]}}], "notes_on_the_results": {"notes": ["in all of its cells the two crystals have mixed, so the interface isn't abrupt: the barrier there is that of the mixed layer found, and not of the contact's own crystal and face, and the interface energy includes the heat of that reaction, as far as this thin cell and short search let it go", "the search could add or remove atoms at the chemical potentials given, as if from a reservoir, and the interface energy includes what that gained; had the two crystals been their only source, with pure elements left over, the same cells would give 1.27 J/m², or less if those elements reacted in turn"]}, "run_times": ["structure search with the learned potential PET-MAD, 2 runs (66 to 117 atoms): 309 to 476 s each on 16 vCPUs (AMD EPYC, Intel Xeon).", "r²SCAN relaxation in our DFT code, 2 runs (66 to 117 atoms): 105 to 353 s each on 16 vCPUs (Intel Xeon).", "r²SCAN single point in our DFT code (117 atoms): 497 s on 16 vCPUs (Intel Xeon).", "r²SCAN single point in our DFT code (66 atoms): 55 s on 16 vCPUs (Intel Xeon)."]}